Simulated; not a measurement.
{"formula": "MnFe3", "space_group": "P-6m2", "property": "magnetic ground state among collinear orders", "method": {"name": "r²SCAN", "program": "dft", "known_error": "On metals of V to Ni other than oxides and halides in our tests, it told rightly whether a magnet has a net moment or is an antiferromagnet in 82 of 96, made strong magnets' net moments 14% too large on average, and gave moments to 13 of 22 that have no magnetic order. Its competing phases and elements may have used any of our builds. Put on one zero, their energies agreed within 0.13 meV per atom in nine of ten, but about one magnetic run in fifty ended in another state."}, "notes": ["The moments are spins alone, and a site's is that within a sphere whose radius is about 0.4 of its atom's shortest bond.", "A label such as Fe1 counts that element's sites, in the structure's order.", "Moments that are too large can reverse the polarisation's sign, as they do in iron.", "r²SCAN puts the magnetic metals Cr, Fe and Co too low in energy beside many of their compounds, so one that has been made can seem unstable, most of all where that element is among its competing phases.", "In our tests r²SCAN made most magnetic metals' net moments too large, a few by over half. A weak moment can be several times too large, and even a large one may not be real."], "caution": "Some of these results are doubtful; see the notes after them.", "values": {"magnetic_order": "ferromagnetic", "kind_of_order_is_decided_in_this_method": true, "net_moment_μB_per_formula_unit": 12.2, "magnetisation_T": 2.76, "site_moments_μB": {"Mn": 3.57, "Fe1": 2.96, "Fe2": 2.97}, "spin_polarisation_at_fermi_level_percent": -64, "list_of_orders": [{"order": "parallel spins", "energy_meV_per_magnetic_atom": 0}, {"order": "spins opposed in half of the Fe2–Mn pairs at 2.66 Å and none of the Fe1–Fe2 pairs at 2.66 Å", "energy_meV_per_magnetic_atom": 35}, {"order": "spins opposed in none of the Fe2–Mn pairs at 2.66 Å and half of the Fe1–Fe2 pairs at 2.66 Å", "energy_meV_per_magnetic_atom": 56}, {"order": "Fe opposed to Mn (spins opposed in all of the Fe2–Mn pairs at 2.66 Å and none of the Fe1–Fe2 pairs at 2.66 Å)", "energy_meV_per_magnetic_atom": 83}]}, "structure": {"cell": {"a": 2.607, "c": 8.757}, "sites": [["Mn", "1a", 0, 0, 0], ["Fe", "1b", 0, 0, 0.5], ["Fe", "2h", "1/3", "2/3", 0.25]], "relaxed_in": "r²SCAN", "starting_structure": "a calculated one from the Alexandria database"}, "ground_state": {"method": "r²SCAN", "program": "dft", "energy_above_hull_meV_per_atom": 193}, "notes_on_the_results": {"notes": ["By their coarse meshes of k-points, the list's energies can be several meV off.", "The polarisation is averaged over about 0.1 eV, and is negative since it favours the minority spin.", "Another structure of this formula, one from the Materials Project in space group P4/mmm, lies 113 meV per atom below the crystal.", "This is the lowest state found from 16 collinear starts. The list's distances and energies, per Mn or Fe atom, are from rougher runs with fewer k-points, on the structure relaxed from parallel spins. With the two compared states relaxed and with the full k-points, the best other state lies 30 meV per Mn or Fe atom higher. The list leaves out further states, from +101 up."]}}